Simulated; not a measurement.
{"property": "adsorption energy", "adsorbate": "Ta(NtBu)(NEt2)3", "adsorbate_name": "(tert-butylimido)tris(diethylamido)tantalum", "adsorbate_formula": "C16H39N4Ta", "surface": "Mo(110), with half a layer of O in threefold hollows (2×1)", "series": ["Adsorption of compounds of Ta on Mo(110), with half a layer of O in threefold hollows (2×1), changing the ligands", "Adsorption of Ta(NtBu)(NEt2)3 on metals with adsorbed O, changing the metal, with its usual cover of O", "Adsorption of Ta(NtBu)(NEt2)3 on the metals, nitrides and oxides that meet in selective deposition, changing the surface"], "definition": "The energy of the slab with one adsorbate, less those of the relaxed clean slab and the free adsorbate, so that a negative one means binding. It has no zero-point, thermal or spin–orbit term.", "method": "Plane-wave PAW DFT, with a dipole correction and Gaussian smearing of 0.2 eV, extrapolated to none. r²SCAN+rVV10 relaxed the slabs at a cutoff of 570 eV with a shifted 2×2 mesh, and their energies are single points with a shifted 3×3 mesh. rev-vdW-DF2 and vdW-DF2 each relaxed the lowest structure and its references again, with no search of its own (so a looser form may be lower in it) and with the slab scaled to its own lattice, at 510 eV (570 for vdW-DF2). The free adsorbate is in a box, at Γ with 0.01 eV of smearing, relaxed from a conformer that the learned potential OrbMol chose. The DFT code's cutoffs are the middle of a smooth edge, and its single points have its search for lower electronic states. The slab's runs have no spin.", "slab": "The slab was cut from the bulk crystal, with 4 atomic layers. The lowest 2 are held at the bulk's places. Its pattern was then repeated in a wider cell. Its cell has 104 Mo and 13 O, and one adsorbate on one side, which is 0.55 per nm².", "search": "The learned potential PET-MAD with D3 and another learned potential proposed poses from 240 starts and 48 further moves. DFT took a few steps in 10 trials, and went on to relax 2. The search was for the whole molecule, and didn't look for its reactions, whose products may lie much lower. Starts were put in contact, so a barrier may lie between the gas and a structure here.", "known_errors": "This sort of face wasn't checked against measurements. On others r²SCAN+rVV10 mostly bound small adsorbates too strongly, with mean errors of 23% for atoms, radicals and CO on bare metals, 31% for other molecules there and 41% on bare conducting compounds. Against the RPA on its own structures, on Cu, Ru, Mo and TiN, r²SCAN+rVV10 bound molecules more strongly by 0.42 eV on average (44%, in 38 cases), and atoms and radicals by 0.45 eV (12%, in 17). rev-vdW-DF2 did so by 21% and 13%. In 70 random cases, two searches that were at least as thorough as this one differed by over 0.05 eV in five (by up to 1.2 eV, or about 50%), and in a sixth only one of them found a minimum with the molecule whole. So a lower structure is missed in a few per cent or more. In 25 cases, 1.3 to 2 times the area moved the energy by 0.02 eV on average (1%), and 0.19 at most. On ten metallic faces two more held layers moved CO's and O's energies by 0.06 eV on average (2%), and by 0.13 at most.", "notes": ["The pattern of O is borrowed from W(110).", "Relaxed again without the slab, the molecule ended 0.03 eV below its first form in r²SCAN+rVV10, and the energies count from that lower one, which needn't be the lower in the other functionals."], "adsorption_energy_eV": {"r²SCAN+rVV10": -2.26, "rev-vdW-DF2": -1.69, "vdW-DF2": -0.87}, "agreement": "The 3 functionals agree on the sign. They span 1.39 eV, or 62% of r²SCAN+rVV10's value.", "log10_of_the_desorption_rate_per_s": {"about": "Only an estimate, which takes the binding energy for the barrier. Its prefactor of 1e16 per second is assumed, and could be off by two or three powers of ten. Each 0.1 eV of error in the energy is about another, and r²SCAN+rVV10 mostly binds too strongly, so the true rate is probably higher, and may lie outside the range. A reaction may come first.", "150 °C": {"r²SCAN+rVV10": -11, "range_over_the_functionals": [-11, 6]}, "300 °C": {"r²SCAN+rVV10": -4, "range_over_the_functionals": [-4, 8]}}, "in_r²SCAN+rVV10": {"geometry": {"about": "A bond here is a distance within 0.4 Å of the sum of two covalent radii, or 0.3 Å with H.", "binding": "Its Ta is bonded to 2 O of the surface; 2 of its N are each bonded to 1 Mo of the surface.", "bonds_to_the_surface": {"adsorbate Ta (which had bonds to 4 N) to surface O (which had bonds to 3 Mo)": {"ang": [2.29, 2.4], "bond_index_ICOBI": [0.29, 0.21]}, "adsorbate N (which had bonds to 2 C and 1 Ta) to surface Mo (which had 1 O among its neighbours)": {"ang": [2.37], "bond_index_ICOBI": [0.38]}, "adsorbate N (which had bonds to 2 C and 1 Ta) to surface Mo (which had 2 O among its neighbours)": {"ang": [2.53], "bond_index_ICOBI": [0.29]}}, "height_of_its_lowest_N_over_the_outermost_O_ang": 1.37, "its_most_changed_bonds_free_and_adsorbed_ang": {"Ta–N": [[2.007, 2.221], [1.997, 2.2], [1.996, 2.008], [1.776, 1.782]], "C–N": [[1.458, 1.494], [1.458, 1.487], [1.459, 1.488], [1.459, 1.487]], "C–H": [[1.091, 1.112], [1.098, 1.081], [1.092, 1.108], [1.1, 1.092]]}, "largest_move_in_the_slab_but_for_H_ang": {"Mo": 0.3}, "shortest_distance_to_its_periodic_images_ang": 5.7}, "parts_of_the_energy_eV": {"straining_the_slab": 0.79, "straining_the_adsorbate": 2.59, "between_its_periodic_images_without_the_slab": -0.01, "joining_the_two_in_those_shapes": -5.63}, "rVV10's_term_within_the_whole_eV": -1.77, "bader_charges_e": {"net_on_the_adsorbate's_atoms": 0.31, "at_its_closest_bonds_before_and_after": {"adsorbate Ta (which had bonds to 4 N)": [2.5, 2.57], "surface O (which had bonds to 3 Mo)": [-1.09, -1.21], "surface Mo (which had 1 O among its neighbours)": [0.38, 0.56], "adsorbate N (which had bonds to 2 C and 1 Ta)": [-1.25, -1.18]}}, "dipole_of_the_free_adsorbate_debye": 1.61, "work_function_clean_and_covered_eV": [5.18, 3.87], "d_band_centre_of_the_clean_site_from_the_fermi_level_eV": {"Mo": -0.36}, "other_relaxed_structures": [{"binding": "Its H is near enough to the surface's Mo for a long or partial bond.", "closest_bonds": ["adsorbate H (which had bonds to 1 C) to surface Mo (which had 1 O among its neighbours), 2.17 Å"], "energy_from_the_same_zero_eV": -1.6}], "structure": {"about": "In Å, from the slab's nearest atom, with z along the outward normal.", "cell_ang": [[13.704, 0.0, 0.0], [-5.41, 13.261, 0.0], [0.0, 0.0, 32.0]], "adsorbate": ["Ta -2.30 -4.64 2.09", "C -1.48 -6.34 5.56", "C -0.52 -5.64 4.59", "C 0.11 -4.42 5.28", "C 0.61 -6.62 4.25", "N -1.26 -5.21 3.42", "H -2.25 -5.67 5.93", "H -0.93 -6.73 6.42", "H -1.97 -7.18 5.07", "H 0.55 -4.73 6.23", "H -0.63 -3.65 5.48", "H 0.90 -4.00 4.66", "H 1.24 -6.25 3.43", "H 0.22 -7.60 3.96", "H 1.24 -6.76 5.13", "C -4.63 -4.15 5.61", "C -3.57 -3.52 4.71", "N -3.69 -3.79 3.27", "C -4.99 -3.34 2.76", "C -5.38 -1.89 3.04", "H -4.59 -5.24 5.59", "H -5.64 -3.84 5.34", "H -4.44 -3.82 6.64", "H -2.58 -3.84 5.02", "H -3.61 -2.43 4.86", "H -5.78 -3.99 3.17", "H -5.01 -3.47 1.69", "H -5.50 -1.67 4.10", "H -6.33 -1.69 2.55", "H -4.65 -1.19 2.63", "C -1.81 -1.09 3.11", "C -1.89 -1.68 1.70", "N -1.09 -2.90 1.42", "C 0.23 -2.71 2.09", "C 1.26 -3.80 1.88", "H -2.62 -0.36 3.22", "H -0.87 -0.57 3.26", "H -1.92 -1.85 3.87", "H -1.54 -0.86 1.06", "H -2.94 -1.88 1.44", "H 0.65 -1.75 1.78", "H 0.05 -2.64 3.16", "H 1.80 -3.66 0.92", "H 2.04 -3.72 2.64", "H 0.84 -4.80 1.91", "C -1.23 -7.99 1.76", "C -2.70 -7.75 1.99", "N -3.27 -6.50 1.43", "C -4.73 -6.52 1.75", "C -5.10 -6.83 3.19", "H -0.94 -8.17 0.70", "H -0.92 -8.90 2.28", "H -0.61 -7.14 2.07", "H -2.83 -7.71 3.07", "H -3.28 -8.61 1.63", "H -5.15 -5.55 1.47", "H -5.24 -7.28 1.13", "H -6.15 -6.56 3.34", "H -5.00 -7.89 3.42", "H -4.49 -6.26 3.88"], "nearest_atoms_of_the_slab": ["O 0.00 0.00 0.00", "O -6.18 -3.12 0.01", "Mo -1.88 -8.69 -1.18", "O -3.62 -4.10 0.16", "Mo -1.69 -0.48 -1.12", "Mo 1.71 -4.55 -1.15", "O -4.75 -9.30 0.03", "O -1.14 -5.26 0.22", "O -2.58 0.99 0.02", "Mo -0.88 -3.43 -0.89", "Mo -4.43 -7.66 -1.14", "O 1.38 -6.24 0.01", "O -7.26 -8.21 0.02", "Mo -0.26 -6.61 -1.12", "Mo -2.79 -5.73 -0.94", "O -2.24 -10.32 0.02", "O 2.47 -1.10 0.02", "Mo -3.32 -2.52 -1.17", "Mo -5.27 -4.59 -1.09", "Mo 3.35 -2.55 -1.11", "Mo 0.64 -9.69 -1.19", "Mo 0.82 -1.51 -1.12", "Mo -6.94 -6.60 -1.17", "O 0.31 -11.28 0.02", "O -8.70 -2.12 0.02", "Mo -6.40 -9.69 -1.11", "Mo -3.87 -10.74 -1.11", "Mo -5.86 -1.50 -1.16"]}}, "as_the_other_functionals_relaxed_it": {"rev-vdW-DF2": {"lattice_longer_by_percent": 0.1, "bond_from_its_Ta_to_O_ang": 2.3}, "vdW-DF2": {"lattice_longer_by_percent": 2.7, "binding": "Its Ta is bonded to 2 O of the surface; 1 of its N is bonded to 1 Mo of the surface.", "bond_from_its_Ta_to_O_ang": 2.4}}, "orbital_levels_from_the_vacuum_eV": {"about": "An empty level within 1.2 eV of the vacuum is left out.", "r²SCAN+rVV10": {"free_adsorbate": {"highest_filled": -4.66}}}, "runs_below": "They are those on the slab with its adsorbate, and any that ran out of memory. The references' had like inputs, and are left out with their warnings. The first steps were stopped after six on purpose, which the DFT code can call a failure.", "run_times": ["relaxations with a learned potential, and not DFT (177 atoms): 35 s on one shared H100.", "search for poses with the learned potential PET-MAD-S 1.6.0 and D3 (177 atoms): 3,239 s on 16 vCPUs (AMD EPYC).", "r²SCAN+rVV10 first steps from several poses in the DFT code, 3 runs (177 atoms): 1,044 to 1,721 s each on 16 vCPUs (AMD EPYC).", "r²SCAN+rVV10 relaxation, 2 runs (177 atoms): 1,181 to 3,941 s each on 16 vCPUs (Intel Xeon).", "r²SCAN+rVV10 single point, 2 runs (177 atoms): 722 to 945 s each on 32 vCPUs (Intel Xeon).", "rev-vdW-DF2 relaxation (177 atoms): 3,025 s on 16 vCPUs (Intel Xeon).", "rev-vdW-DF2 single point (177 atoms): 217 s on 32 vCPUs (Intel Xeon).", "vdW-DF2 relaxation (177 atoms): 927 s on 16 vCPUs (Intel Xeon).", "vdW-DF2 single point (177 atoms): 560 s on 32 vCPUs (Intel Xeon).", "run in the DFT code that needed more memory: 34 s on 8 vCPUs (AMD EPYC)."]}